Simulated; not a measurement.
{"formula": "CuFeV2O7", "space_group": "C2", "property": "surface energy and band edges", "of": {"face": "(1 1 0)", "terminations": ["O, with FeO at 0.44 Å beneath it as cut", "2 O, with Cu at 0.52 Å beneath it as cut"]}, "method": {"name": "r²SCAN+U (U = 2.5 eV on Fe and 1 eV on V) on a slab, with HSE06 for the band edges that are marked so", "program": "dft"}, "notes": ["The cut breaks 7.7 Fe–O (2.01 to 2.07 Å) and 3.9 Cu–O (2.07 Å) bonds per nm², for the two new faces together.", "The slab's two sides differ, so its energy and stress are their means, and any pair of numbers is in the order of the terminations.", "With a U, the d or f electrons at a face may have several states, and no other was sought.", "The slab is bare and stoichiometric. A learned potential (PET-OMat) chose its cut and starting positions, from which r²SCAN+U relaxed it, with its middle held.", "The remaining notes are on the crystal's structure and ground state.", "r²SCAN binds monovalent Cu in oxides too weakly against divalent Cu and the metal, by about 0.1 eV for each Cu atom in our test against measurement. So it makes Cu₂O unstable against CuO and Cu, though the real one is stable.", "In our tests on oxides, the gap in r²SCAN with a U missed measured ones by 0.5 eV on average, and was about as often too wide as too narrow.", "r²SCAN+U can choose the wrong magnetic order, or give one to a crystal that really has none."], "caution": "Some of these results are doubtful; see the notes after them.", "structure": {"cell": {"a": 6.806, "b": 8.171, "c": 4.951, "beta": 105.97}, "sites": [["Cu", "2a", 0, 0, 0], ["Fe", "2a", 0, 0.3726, 0], ["V", "4c", 0.2161, 0.7196, 0.4058], ["O", "2b", 0, 0.7921, 0.5], ["O", "4c", 0.0966, 0.1917, 0.2797], ["O", "4c", 0.158, 0.5353, 0.2584], ["O", "4c", 0.2493, 0.8609, 0.1612]], "relaxed_in": "r²SCAN+U (U = 2.5 eV on Fe and 1 eV on V)", "starting_structure": "a calculated one from the Open Quantum Materials Database", "slab": {"atoms": 66, "thickness_A": 15.3, "surface_cell": {"a": 6.6, "b": 7.88, "gamma": 85.9}}}, "values": {"mean_surface_energy_J_per_m2": null, "ionisation_energy_eV": null, "electron_affinity_eV": null}, "ground_state": {"method": "r²SCAN+U", "program": "dft", "energy_above_hull_meV_per_atom": 12, "magnetic_order": "antiferromagnetic"}, "notes_on_the_results": {"notes": ["The slab, or the cell that it's set against, may not have kept the crystal's state of spins and orbitals, since the slab has under a quarter of that cell's gap. So its figures are unreliable, and none is given as a value."], "on_the_method": {"known_error": "None applies, since it gives no value."}}, "run_times": {"this_property": ["The learned potential PET-OMat, first guess at the structure, which DFT may not use (22 atoms): 13 s on 4 vCPUs (AMD EPYC).", "The learned potential PET-OMat, screening and relaxations of candidate slabs, 4 runs: from 2.7 min (at most 96 atoms, 1 face) to 9.1 min (at most 200 atoms, 5 faces) on 16 vCPUs (AMD EPYC), summing to 23 min.", "r²SCAN+U single point, 20 runs (spin-polarised): from 26 s (22 atoms, 140 k-points) to 34 min (110 atoms, 20 k-points, cell with vacuum) on 16 vCPUs, summing to 2.7 h.", "r²SCAN+U single point, 3 runs (110 atoms, 54 k-points, spin-polarised, cell with vacuum): 14 to 21 min each on 32 vCPUs (Intel Xeon), summing to 48 min.", "r²SCAN+U relaxation in a fixed cell, 9 runs (spin-polarised, cell with vacuum): from 2.1 min (44 atoms, 12 k-points, 5 steps) to 17 min (66 atoms, 24 k-points, 7 steps) on 16 vCPUs, summing to 73 min.", "r²SCAN+U relaxation in a fixed cell, 2 runs (110 atoms, 24 k-points, spin-polarised, cell with vacuum): 15 min (10 steps) and 17 min (9 steps) on 32 vCPUs (Intel Xeon).", "HSE06 single point with band energies (22 atoms, 36 k-points, bands at 5 k-points, spin-polarised): 52 s on 16 vCPUs (Intel Xeon).", "r²SCAN+U single point with band energies (22 atoms, 36 k-points, bands at 1 k-point, spin-polarised): 28 s on 4 vCPUs (Intel Xeon).", "r²SCAN+U single point with band energies, 2 runs (spin-polarised): 27 s (22 atoms, 75 k-points, bands at 1 k-point) and 33 min (110 atoms, 20 k-points, bands at 20 k-points, cell with vacuum) on 16 vCPUs (Intel Xeon).", "r²SCAN+U single point with band energies (110 atoms, 54 k-points, bands at 17 k-points, spin-polarised, cell with vacuum): 24 min on 32 vCPUs (Intel Xeon).", "HSE06 single point, 4 runs (spin-polarised, cell with vacuum): from 11 min (44 atoms, 12 k-points) to 17 min (66 atoms, 8 k-points) on 16 vCPUs (Intel Xeon), summing to 57 min.", "Together these used 150 vCPU-hours.", "These runs were for 4 cuts of its faces together."]}}